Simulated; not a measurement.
{"formula": "MgMnPd2", "space_group": "I4/mmm", "property": "magnetocrystalline anisotropy and orbital moments", "method": {"name": "r²SCAN with spin–orbit coupling, in the projected form, by second variation, summed by tetrahedra", "program": "dft", "known_error": "On 20 ferromagnetic metals in our tests, given their measured structures and orders, it had the measured easy direction for 16 and the anisotropy constant within a factor of two for 10, but another order can reverse its sign. r²SCAN has no unique form for spins that can tilt. On 60 random magnets with small cells, in the DFT code but with smearing, older PAW data and coarser k-meshes, the spin–orbit part in its multicollinear form, which we trust less, differed from the projected form's by a median of 21%, and had the other sign for 6. In the projected form, second variation came within 10% of self-consistent runs for 56 of the 58 of those that had both."}, "notes": ["The anisotropy is for 0 K, and includes the dipolar energy. We haven't tested the orbital moments against measurements.", "The remaining notes are on the crystal's structure and ground state.", "r²SCAN can give a metal moments that are too large, or that the real one lacks, and can choose the wrong order."], "structure": {"cell": {"a": 4.225, "c": 6.838}, "sites": [["Mg", "2a", 0, 0, 0], ["Mn", "2b", 0, 0, 0.5], ["Pd", "4d", 0, 0.5, 0.25]], "relaxed_in": "r²SCAN", "starting_structure": "a calculated one from the Open Quantum Materials Database"}, "values": {"anisotropy_constant_MJ_per_m3": -0.36, "anisotropy_energy_meV_per_magnetic_atom": -0.14, "easy_plane_at_right_angles_to": "c", "direction_is_clear_of_the_k_point_error": true, "orbital_moments_μB": {"spins along c": {"Mn": 0.011}, "spins along a": {"Mn": 0.01}}}, "ground_state": {"method": "r²SCAN", "program": "dft", "energy_above_hull_meV_per_atom": 30, "magnetic_order": "antiferromagnetic"}, "notes_on_the_results": {"notes": ["In the calculated order, spins are parallel out to 4.22 Å, and opposed in all of the Mn–Mn pairs at 4.54 Å and in none at 5.97 Å. The real crystal's pattern can be another.", "Spin–orbit coupling is added to the collinear state by second variation. In r²SCAN the spin moments within atomic spheres are Mn ±4.19 μB.", "The spins lie in the plane at right angles to c. Along c they cost 0.137 meV per magnetic atom more, so K = −0.360 MJ/m³, to within about 0.023 from the k-points and how they are summed.", "In meV per magnetic atom, the energy along a less that along c is made of −0.080 from spin–orbit coupling in second variation with smearing, +0.005 from removing the smearing and −0.063 from the dipolar fields between the atoms (without a sample's shape). Half the change in each element's spin–orbit energy is Mg −0.001, Mn −0.046, Pd −0.027. That splits what two elements cause together equally between them, and would add up to the first part if second order were exact.", "Orbital moments are means over a site's atoms, projected on orthogonalised (Löwdin) atomic orbitals, in second variation, and positive where parallel to the atom's spin.", "The dipolar part is summed over the spin density of the run without spin–orbit coupling. It leaves out each atom's field on itself, taking an atom to be all the points that lie nearest to it.", "In its projected form, r²SCAN sees the spin density only along the direction that is being tested, so a tilt of the spins away from that direction has no exchange field.", "The finest k-mesh has 3,456 points. The directions' energies are summed on it by tetrahedra, which have no smearing but converge more slowly with the k-mesh. The density, the spin and orbital moments and the elements' shares have a Gaussian smearing of 0.1 eV. The PAW data and the cutoff, of 528 eV, are the defaults of the DFT code."]}, "run_times": {"this_property": ["r²SCAN single point (8 atoms, 432 k-points, spin-polarised): 20 s on 4 vCPUs (Intel Xeon).", "NumPy and SciPy, dipolar sum over the spin density: 4 s on 4 vCPUs (Intel Xeon).", "r²SCAN single point with force-theorem magnetic anisotropy, continued from the converged state (8 atoms, 432 k-points, 3,456-point k-mesh for the non-self-consistent bands, spin-polarised): 3.2 min on 4 vCPUs (Intel Xeon).", "Together these used 14 vCPU-minutes."]}}